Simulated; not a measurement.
{"formula": "K2TlUTe4", "space_group": "P2/m", "property": "altermagnetism and spin splitting", "method": {"name": "r²SCAN+rVV10", "program": "dft", "known_error": "Its classing of a given order agreed with a second analysis for all 137 antiferromagnets in our tests, so it is as sure as the calculated order and structure."}, "notes": ["The values leave out spin–orbit coupling.", "The remaining notes are on the crystal's structure and ground state.", "A partly filled 5f shell has several states in r²SCAN, and a calculation can end in one that is up to 0.1 eV per atom above the lowest, with another gap and another ranking of the magnetic orders. In our tests, r²SCAN's volumes for metals with moments on uranium ran from 4% too small to 7% too large.", "The moments on uranium are the spins alone, without the orbital moment, which opposes the spin and is usually as large or larger. The real moments on uranium, and their order, may be quite different, and in many such metals they vanish.", "DFT can miss strong correlation in the 5f bands of uranium, so the real states at the Fermi level may be quite different.", "r²SCAN+rVV10 can give a metal moments that are too large, or that the real one lacks, and can choose the wrong order."], "caution": "The crystal's structure or ground state is in some doubt; see the notes after the results.", "values": {"is_altermagnet": false, "largest_spin_moment_within_a_sphere_μB": 2.05}, "structure": {"cell": {"a": 8.387, "b": 4.538, "c": 8.122, "beta": 107.7}, "sites": [["K", "1a", 0, 0, 0], ["K", "1f", 0, 0.5, 0.5], ["Tl", "1e", 0.5, 0.5, 0], ["U", "1g", 0.5, 0, 0.5], ["Te", "2m", 0.2882, 0, 0.7377], ["Te", "2n", 0.2887, 0.5, 0.2805]], "relaxed_in": "r²SCAN+rVV10", "starting_structure": "a calculated one from the Alexandria database"}, "ground_state": {"method": "r²SCAN+rVV10", "program": "dft", "energy_above_hull_meV_per_atom": 49, "magnetic_order": "antiferromagnetic", "kind_of_order_is_decided_in_this_method": false}, "notes_on_the_results": {"notes": ["In the calculated order, spins are parallel out to 8.12 Å, and opposed in all of the U–U pairs at 8.39 Å and in none at 9.08 Å. The real crystal's pattern can be another.", "It isn't an altermagnet, since a translation takes one spin's atoms to the other's, which makes the two spins' bands the same at every k-point. None of the orders that were searched is one.", "The remaining notes are on the crystal's structure and ground state.", "The magnetic order is undecided, since the lowest states are too close to rank with confidence."]}}